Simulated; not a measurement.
{"formula": "Mg2Pd9Sn", "space_group": "I4mm", "property": "relaxed structure and formation energy", "method": {"name": "r²SCAN", "program": "dft", "known_error": "On alloys and other crystals with few anions or none in our tests, it missed measured formation enthalpies by 0.05 eV per atom and volumes by 1.5% on average. Its competing phases and elements may have used any of our builds. Put on one zero, their energies agreed within 0.13 meV per atom in nine of ten, but about one magnetic run in fifty ended in another state."}, "notes": ["A learned potential took the relaxation's first steps, and DFT finished it. No distortion of lower symmetry was looked for, except any that an order of spins or orbitals brings, so the crystal may be unstable against one.", "The values with spin–orbit coupling rest on a further run, with no atom moved. All the others leave it out.", "The hull is built from a list of measured and predicted phases of these elements, in the same method. Most of those were relaxed by a learned potential and then loosely by DFT, which in a few left the potential's cell as it was.", "In our tests the cohesive energies of 22 transition metals missed by 0.4 eV per atom on average, and a compound carries its elements' errors in proportion.", "The states at the Fermi level are averaged over about 0.1 eV.", "A label such as Mg1 counts that element's sites, in the structure's order.", "The formation energy is relative to hcp Mg, fcc Pd (ferromagnetic in r²SCAN, unlike the real metal; the moments lower that metal by about 10 meV per Pd atom) and grey Sn.", "r²SCAN puts grey tin, the reference for Sn, about 0.1 eV per atom too far below white tin, the metal (against the real difference in Mehl et al., arXiv:2010.07168). So a metal's formation energy can be about 0.1 eV too high for each Sn atom, as our fit to measured intermetallics also finds, with a wide scatter. That changes its energy above the hull only where elemental Sn is a competing phase."], "structure": {"cell": {"a": 4.009, "c": 23.134}, "sites": [["Mg", "2a", 0, 0, 0], ["Mg", "2a", 0, 0, 0.1633], ["Pd", "2a", 0, 0, 0.3302], ["Pd", "2a", 0, 0, 0.4987], ["Pd", "2a", 0, 0, 0.6648], ["Pd", "4b", 0, 0.5, 0.0818], ["Pd", "4b", 0, 0.5, 0.2471], ["Pd", "4b", 0, 0.5, 0.4156], ["Sn", "2a", 0, 0, 0.8325]], "relaxed_in": "r²SCAN", "before_relaxation": {"source": "a calculated one, made by putting other elements into a structure from the Materials Project or the Crystallography Open Database and relaxing it with the learned potential PET-OMat", "space_group": "I4mm", "cell": {"a": 4.054, "c": 23.254}, "sites": [["Mg", "2a", 0, 0, 0], ["Mg", "2a", 0, 0, 0.1638], ["Pd", "2a", 0, 0, 0.3304], ["Pd", "2a", 0, 0, 0.4992], ["Pd", "2a", 0, 0, 0.6653], ["Pd", "4b", 0, 0.5, 0.0822], ["Pd", "4b", 0, 0.5, 0.2474], ["Pd", "4b", 0, 0.5, 0.4157], ["Sn", "2a", 0, 0, 0.8329]]}}, "values": {"formation_energy_eV_per_atom": -0.473, "energy_above_hull_meV_per_atom": 8, "cohesive_energy_eV_per_atom": 4.1, "band_gap_eV": 0.0, "states_at_fermi_level_per_eV_per_atom": 0.76, "unenhanced_sommerfeld_coefficient_mJ_per_K2_per_mol_of_atoms": 1.8, "density_g_per_cm3": 10.05, "volume_Å3_per_atom": 15.49, "magnetic_order": "none", "formation_energy_with_spin_orbit_eV_per_atom": -0.469, "band_gap_with_spin_orbit_eV": 0.0, "states_at_fermi_level_with_spin_orbit_per_eV_per_atom": 0.76, "dimensions_of_bonding": 3, "is_polar": true, "nearest_neighbours_Å": {"Mg–Pd": 2.75, "Pd–Pd": 2.76, "Pd–Sn": 2.78}, "neighbours": {"Mg1 and Mg2": "12 Pd at 2.75 to 2.84 Å [cuboctahedron]", "Pd1": "8 Pd (4 at 2.78 and 4 at 2.82 Å) and 4 Sn at 2.84 Å [cuboctahedron]", "Pd2 and Pd3": "8 Pd at 2.76 to 2.78 Å and 4 Mg at 2.84 Å [cuboctahedron]", "Pd4": "4 Mg (2 at 2.75 and 2 at 2.76 Å) and 8 Pd (4 at 2.78 and 4 at 2.83 Å) [cuboctahedron]", "Pd5 and Pd6": "8 Pd at 2.76 to 2.83 Å, 2 Mg at 2.79 to 2.80 Å and 2 Sn at 2.78 to 2.82 Å [cuboctahedron]", "Sn": "12 Pd (4 at 2.78, 4 at 2.82 and 4 at 2.84 Å) [cuboctahedron]"}, "shortest_distances_of_other_pairs_Å": {"Mg–Mg": 3.78, "Mg–Sn": 3.87}, "lowest_mixture_of_other_formulas": [{"formula": "MgPd3", "space_group": "I4/mmm", "share_of_atoms": 0.667, "formation_energy_eV_per_atom": -0.471, "structure_is_from": "the Materials Project"}, {"formula": "Pd3Sn", "space_group": "Pm-3m", "share_of_atoms": 0.333, "formation_energy_eV_per_atom": -0.5, "structure_is_from": "the Materials Project"}], "energy_above_that_mixture_meV_per_atom": 8}, "notes_on_the_results": {"notes": ["Another structure of this formula, one from Alexandria in space group P4/mmm, lies 7 meV per atom above the crystal.", "No lower state came from starting with parallel or opposed spins."]}, "run_times": {"relaxation_and_ground_state": ["The learned potential PET-MAD, first guess at the structure, which DFT may not use (12 atoms): 15 s on 4 vCPUs (AMD EPYC).", "r²SCAN single point, 17 runs (12 atoms): from 9 s (49 k-points, spin-polarised) to 60 s (243 k-points, spin-polarised, light settings) on 4 vCPUs (AMD EPYC), summing to 12 min.", "r²SCAN single point, 4 runs (spin-polarised, light settings): from 16 s (12 atoms, 243 k-points) to 44 s (24 atoms, 100 k-points) on 16 vCPUs (AMD EPYC), summing to 96 s.", "r²SCAN relaxation (12 atoms, 243 k-points, 5 steps): 11 s on 16 vCPUs (AMD EPYC).", "r²SCAN single point with band energies (12 atoms, 256 k-points, bands at 106 k-points): 17 s on 16 vCPUs (AMD EPYC).", "r²SCAN single point with density of states (12 atoms, 147 k-points, 1,176-point k-mesh for the density of states): 17 s on 16 vCPUs (AMD EPYC).", "r²SCAN+SOC single point with density of states (12 atoms, 147 k-points, 1,176-point k-mesh for the density of states): 45 s on 16 vCPUs (AMD EPYC).", "Together these used 98 vCPU-minutes."]}}